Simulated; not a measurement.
{"formula": "BSeF", "space_group": "P3m1", "property": "spin–orbit splittings at the band edges", "method": {"name": "r²SCAN with spin–orbit coupling", "program": "dft", "known_error": "In our tests on 11 semiconductors with no atom heavier than tellurium, r²SCAN's split-off energies were typically 5% under the measured ones (in Carrier and Wei, arXiv:cond-mat/0403409), while its gaps are usually too narrow, and its spin splittings have had only one test against measurement (Sakano et al., arXiv:1205.3005)."}, "notes": ["The bands, and so the gap, were made self-consistent with spin–orbit coupling, with no atom moved.", "Coordinates of k are in the reciprocal axes of the conventional cell.", "The remaining notes are on the crystal's structure and ground state.", "The gap in r²SCAN+rVV10 is typically 20 to 30% too narrow, by our tests."], "values": {"r²SCAN_gap_without_the_coupling_eV": 3.47, "r²SCAN_gap_with_the_coupling_eV": 3.35, "valence_top_at": "Γ", "conduction_bottom_at": "near k = (0, 0.47, 0.42)", "valence_spin_splitting_meV": 0, "valence_spin_splitting_coefficient_α_eV_Å": "under 0.05", "conduction_spin_splitting_meV": 3, "conduction_spin_splitting_coefficient_α_eV_Å": 0.22}, "structure": {"cell": {"a": 3.276, "c": 5.102}, "sites": [["B", "1a", 0, 0, 0], ["Se", "1b", "1/3", "2/3", 0.1802], ["F", "1a", 0, 0, 0.7373]], "relaxed_in": "r²SCAN+rVV10", "starting_structure": "a calculated one from the Alexandria database"}, "ground_state": {"method": "r²SCAN+rVV10", "program": "dft", "energy_above_hull_meV_per_atom": 29, "magnetic_order": "none"}, "notes_on_the_results": {"notes": ["Without the coupling, neither edge is a threefold level that lies clear of the other bands, so no split-off energy is given.", "Spins at the valence edge: the band's two branches lie within 1 meV of each other. Near Γ they have no splitting that is linear in k, or one with a coefficient under 0.05 eV Å.", "Spins at the conduction edge: the band's two branches lie 3.3 meV apart. The edge lies 0.120 Å⁻¹ from L, where time reversal makes them meet, and 1.2 meV lower than the band there. Near L they part by 2αk, with a linear coefficient α of 0.22 eV Å along [0 1 0] and next to nothing across it. The edge was found in a direction in which α is under 0.05 eV Å. The spins keep mostly to one axis, roughly along [3 1 −2]. Their component along it makes up 100% of their squared length, with each direction of k weighted by its splitting squared. The points that are equivalent to it, or nearly, have other axes, and over them all the share is 61%. Rashba's pattern makes up 57% of the spins' squared length, with the same weights."]}, "run_times": {"this_property": ["r²SCAN single point, 2 runs (3 atoms): 5 s (240 k-points) and 7 s (972 k-points) on 4 vCPUs (AMD EPYC).", "r²SCAN single point with band energies, 2 runs (3 atoms, 240 k-points): 5 s (bands at 26 k-points) and 6 s (bands at 174 k-points) on 4 vCPUs (AMD EPYC).", "r²SCAN+SOC single point with band energies (3 atoms, 240 k-points, with a search for the band edges over many further k-points): 9 s on 4 vCPUs (AMD EPYC).", "Together these used 2.1 vCPU-minutes."]}}